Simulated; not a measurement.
{"series": "recombinative desorption, as the crystal changes (reaction: H* + H* → H₂(g); face: (001)-2×1; cover of the other sites: H; site: two neighbouring top atoms that aren't dimerised; strain: strained by −1.5% in its plane)", "what_changes": "the crystal", "about": "These values are gathered from the members' own records, and the series may have further members that aren't given here. A pair of members is compared in the methods that have both. The methods disagree on it if two put it in opposite orders, each by more than any stated margin, and it's otherwise too close to tell if one is within that margin. Signs are counted likewise. A percentage is null where the mean size is within the margin. Agreement between methods doesn't show that they're right.", "quantities": [{"quantity": "the barrier from the lowest earlier minimum on the surface to the saddle, in eV", "methods_and_checks": ["Plane-wave PAW DFT on slabs in the DFT code, with no zero-point terms. A learned potential proposed the structures, r²SCAN+rVV10 converged them, and any other method is a single point on those. This sort of step missed our check against measurements. Against 6 measured barriers to the desorption of H₂ from Si, Ge and diamond, and of HCl and HBr from Ge, with zero-point terms added and the lowest of our mechanisms for each, r²SCAN+rVV10 was off by 0.33 eV on average (15% of their mean size), and too high in 4. On the same structures the error was 0.34 eV (15%) in HSE06-D3(BJ), 0.43 eV (19%) in rev-vdW-DF2, 0.49 eV (21%) in RPBE. Of 8 differences over 0.3 eV between those cases, r²SCAN+rVV10 had the right sign in 8, and was off by 0.63 eV (39%) on average. Most of the references rest on desorption peaks with an assumed prefactor, and are uncertain by about 15%. The largest misses, on diamond, are each for one mechanism. RPBE has no dispersion term, so can put a state that dispersion binds, as it does a large adsorbed molecule, far too high. The methods' agreement is therefore also counted without it. A value “on a cluster” is a hybrid's on the slab, corrected to the named method on a cluster that is cut from it, and so isn't independent of that hybrid's."], "members": [{"member": "Ge, with one atom from each of two neighbouring top atoms that aren't dimerised (GeH–H and GeH–H)", "r²SCAN+rVV10": 2.11, "HSE06-D3(BJ)": 2.14, "rev-vdW-DF2": 1.87, "RPBE": 1.87}, {"member": "Si, with one atom from each of two neighbouring top atoms that aren't dimerised (SiH–H and SiH–H)", "r²SCAN+rVV10": 2.69, "CCSD(T) on a cluster": 3.0, "HSE06-D3(BJ)": 2.64, "rev-vdW-DF2": 2.57, "RPBE": 2.52, "ωB97M-V": 2.97}], "agreement": {"margin": 0.03, "all methods but RPBE and CCSD(T) on a cluster": {"on_each_member's_sign": {"agree": 2, "disagree": 0}, "on_each_pair's_order": {"agree": 1, "disagree": 0}}, "all methods": {"on_each_member's_sign": {"agree": 2, "disagree": 0}, "on_each_pair's_order": {"agree": 1, "disagree": 0}}, "HSE06-D3(BJ) against r²SCAN+rVV10": {"on_each_member's_sign": {"agree": 2, "disagree": 0}, "on_each_pair's_order": {"agree": 1, "disagree": 0}, "mean_difference": -0.01, "mean_absolute_difference_as_percent_of_the_mean_size": 1.7, "mean_absolute_difference_in_changes_between_members_as_percent_of_their_mean_size": 13.8}, "rev-vdW-DF2 against r²SCAN+rVV10": {"on_each_member's_sign": {"agree": 2, "disagree": 0}, "on_each_pair's_order": {"agree": 1, "disagree": 0}, "mean_difference": -0.18, "mean_absolute_difference_as_percent_of_the_mean_size": 7.5, "mean_absolute_difference_in_changes_between_members_as_percent_of_their_mean_size": 20.7}, "RPBE against r²SCAN+rVV10": {"on_each_member's_sign": {"agree": 2, "disagree": 0}, "on_each_pair's_order": {"agree": 1, "disagree": 0}, "mean_difference": -0.205, "mean_absolute_difference_as_percent_of_the_mean_size": 8.5, "mean_absolute_difference_in_changes_between_members_as_percent_of_their_mean_size": 12.1}}}, {"quantity": "the largest rise on the whole way from the reactants to the products, any desorption included, in eV", "methods_and_checks": ["Plane-wave PAW DFT on slabs in the DFT code, with no zero-point terms. A learned potential proposed the structures, r²SCAN+rVV10 converged them, and any other method is a single point on those. This sort of step missed our check against measurements. Against 6 measured barriers to the desorption of H₂ from Si, Ge and diamond, and of HCl and HBr from Ge, with zero-point terms added and the lowest of our mechanisms for each, r²SCAN+rVV10 was off by 0.33 eV on average (15% of their mean size), and too high in 4. On the same structures the error was 0.34 eV (15%) in HSE06-D3(BJ), 0.43 eV (19%) in rev-vdW-DF2, 0.49 eV (21%) in RPBE. Of 8 differences over 0.3 eV between those cases, r²SCAN+rVV10 had the right sign in 8, and was off by 0.63 eV (39%) on average. Most of the references rest on desorption peaks with an assumed prefactor, and are uncertain by about 15%. The largest misses, on diamond, are each for one mechanism. RPBE has no dispersion term, so can put a state that dispersion binds, as it does a large adsorbed molecule, far too high. The methods' agreement is therefore also counted without it. A value “on a cluster” is a hybrid's on the slab, corrected to the named method on a cluster that is cut from it, and so isn't independent of that hybrid's."], "members": [{"member": "Ge, with one atom from each of two neighbouring top atoms that aren't dimerised (GeH–H and GeH–H)", "r²SCAN+rVV10": 2.11, "HSE06-D3(BJ)": 2.14, "rev-vdW-DF2": 1.87, "RPBE": 1.87}, {"member": "Si, with one atom from each of two neighbouring top atoms that aren't dimerised (SiH–H and SiH–H)", "r²SCAN+rVV10": 2.69, "CCSD(T) on a cluster": 3.0, "HSE06-D3(BJ)": 2.64, "rev-vdW-DF2": 2.57, "RPBE": 2.52, "ωB97M-V": 2.97}], "agreement": {"margin": 0.03, "all methods but RPBE and CCSD(T) on a cluster": {"on_each_member's_sign": {"agree": 2, "disagree": 0}, "on_each_pair's_order": {"agree": 1, "disagree": 0}}, "all methods": {"on_each_member's_sign": {"agree": 2, "disagree": 0}, "on_each_pair's_order": {"agree": 1, "disagree": 0}}, "HSE06-D3(BJ) against r²SCAN+rVV10": {"on_each_member's_sign": {"agree": 2, "disagree": 0}, "on_each_pair's_order": {"agree": 1, "disagree": 0}, "mean_difference": -0.01, "mean_absolute_difference_as_percent_of_the_mean_size": 1.7, "mean_absolute_difference_in_changes_between_members_as_percent_of_their_mean_size": 13.8}, "rev-vdW-DF2 against r²SCAN+rVV10": {"on_each_member's_sign": {"agree": 2, "disagree": 0}, "on_each_pair's_order": {"agree": 1, "disagree": 0}, "mean_difference": -0.18, "mean_absolute_difference_as_percent_of_the_mean_size": 7.5, "mean_absolute_difference_in_changes_between_members_as_percent_of_their_mean_size": 20.7}, "RPBE against r²SCAN+rVV10": {"on_each_member's_sign": {"agree": 2, "disagree": 0}, "on_each_pair's_order": {"agree": 1, "disagree": 0}, "mean_difference": -0.205, "mean_absolute_difference_as_percent_of_the_mean_size": 8.5, "mean_absolute_difference_in_changes_between_members_as_percent_of_their_mean_size": 12.1}}}, {"quantity": "the reaction energy, in eV", "methods_and_checks": ["Plane-wave PAW DFT on slabs in the DFT code, with no zero-point terms. A learned potential proposed the structures, r²SCAN+rVV10 converged them, and any other method is a single point on those. This sort of step missed our check against measurements. Against 6 measured barriers to the desorption of H₂ from Si, Ge and diamond, and of HCl and HBr from Ge, with zero-point terms added and the lowest of our mechanisms for each, r²SCAN+rVV10 was off by 0.33 eV on average (15% of their mean size), and too high in 4. On the same structures the error was 0.34 eV (15%) in HSE06-D3(BJ), 0.43 eV (19%) in rev-vdW-DF2, 0.49 eV (21%) in RPBE. Of 8 differences over 0.3 eV between those cases, r²SCAN+rVV10 had the right sign in 8, and was off by 0.63 eV (39%) on average. Most of the references rest on desorption peaks with an assumed prefactor, and are uncertain by about 15%. The largest misses, on diamond, are each for one mechanism. RPBE has no dispersion term, so can put a state that dispersion binds, as it does a large adsorbed molecule, far too high. The methods' agreement is therefore also counted without it. A value “on a cluster” is a hybrid's on the slab, corrected to the named method on a cluster that is cut from it, and so isn't independent of that hybrid's."], "members": [{"member": "Ge, with one atom from each of two neighbouring top atoms that aren't dimerised (GeH–H and GeH–H)", "r²SCAN+rVV10": -0.04, "HSE06-D3(BJ)": 0.0, "rev-vdW-DF2": -0.12, "RPBE": -0.31, "ωB97M-V on a cluster": 0.04}, {"member": "Si, with one atom from each of two neighbouring top atoms that aren't dimerised (SiH–H and SiH–H)", "r²SCAN+rVV10": 0.17, "CCSD(T) on a cluster": 0.24, "HSE06-D3(BJ)": 0.19, "rev-vdW-DF2": 0.13, "RPBE": -0.14, "ωB97M-V": 0.3}], "agreement": {"margin": 0.03, "all methods but RPBE and ωB97M-V on a cluster and CCSD(T) on a cluster": {"on_each_member's_sign": {"agree": 1, "disagree": 0, "too_close_to_tell": 1}, "on_each_pair's_order": {"agree": 1, "disagree": 0}}, "all methods": {"on_each_member's_sign": {"agree": 0, "disagree": 2}, "on_each_pair's_order": {"agree": 1, "disagree": 0}}, "HSE06-D3(BJ) against r²SCAN+rVV10": {"on_each_member's_sign": {"agree": 1, "disagree": 0, "too_close_to_tell": 1}, "on_each_pair's_order": {"agree": 1, "disagree": 0}, "mean_difference": 0.03, "mean_absolute_difference_as_percent_of_the_mean_size": 28.6, "mean_absolute_difference_in_changes_between_members_as_percent_of_their_mean_size": 9.5}, "rev-vdW-DF2 against r²SCAN+rVV10": {"on_each_member's_sign": {"agree": 2, "disagree": 0}, "on_each_pair's_order": {"agree": 1, "disagree": 0}, "mean_difference": -0.06, "mean_absolute_difference_as_percent_of_the_mean_size": 57.1, "mean_absolute_difference_in_changes_between_members_as_percent_of_their_mean_size": 19.0}, "RPBE against r²SCAN+rVV10": {"on_each_member's_sign": {"agree": 1, "disagree": 1}, "on_each_pair's_order": {"agree": 1, "disagree": 0}, "mean_difference": -0.29, "mean_absolute_difference_as_percent_of_the_mean_size": 276.2, "mean_absolute_difference_in_changes_between_members_as_percent_of_their_mean_size": 19.0}}}]}